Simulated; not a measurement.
{"formula": "BaRuO3", "space_group": "P6_3/mmc", "property": "dilute substitutional solute", "of": {"solute": "Cu"}, "method": {"name": "r²SCAN supercell, relaxed in a fixed cell and corrected for its strain", "program": "dft", "known_error": "In pure non-magnetic metals, plain r²SCAN missed 22 measured heats of solution by 0.13 eV on average and up to 0.5, 32 changes of volume by 0.6 Å³ and up to 3.8, with transition metals' the worst, and 18 bindings with a vacancy by 0.07 eV and up to 0.2, and all three heats at saturation were 0.3 to 0.7 eV too high; no compound was checked; no magnet was checked in this functional."}, "notes": ["One atom of Cu took the place of one of Ru or Ba or O in an antiferromagnetic supercell of 60 atoms that repeats every 9.5 Å, and the atoms were relaxed in the fixed cell. Each of five unlike sites was calculated.", "An element's sites are numbered in the order in which the structure lists them.", "The remaining notes are on the crystal's structure and ground state.", "Without a U, r²SCAN can turn an insulating oxide or halide with moments into a metal.", "r²SCAN can give a metal moments that are too large, or that the real one lacks, and can choose the wrong order."], "caution": "The crystal's structure or ground state is in some doubt; see the notes after the results.", "values": {"replaces": "Ru", "heat_of_solution_from_its_element_eV": -0.69, "chemical_potential_of_the_replaced_atom_for_that_heat_from_its_element_eV": -1.73, "heat_of_solution_at_saturation_eV": 0.34, "change_of_volume_Å3_per_solute_atom": 1.4, "solute_moment_μB": 0.6}, "structure": {"cell": {"a": 5.748, "c": 9.539}, "sites": [["Ba", "2a", 0, 0, 0], ["Ba", "2c", "1/3", "2/3", 0.25], ["Ru", "4f", "1/3", "2/3", 0.6152], ["O", "6g", 0.5, 0, 0], ["O", "6h", 0.821, 0.642, 0.25]], "relaxed_in": "r²SCAN", "starting_structure": "a calculated one from the Materials Project"}, "ground_state": {"method": "r²SCAN", "program": "dft", "energy_above_hull_meV_per_atom": 0, "magnetic_order": "antiferromagnetic"}, "notes_on_the_results": {"notes": ["Its heat of solution on Ru is −0.69 eV, counted from fcc Cu (space group Fm-3m), so dissolving it gives off heat. That is for the growth of the host that favours the solute most, with a chemical potential, counted from the element at 0 K, of −1.73 eV for Ru, in equilibrium with O₂ gas at 1000 K and 1 bar and solid Ba₅Ru₃O₁₂ (structure by analogy). The heat would be 1.35 eV on Ba1, 1.62 eV on Ba2, 2.53 eV on O2 and 4.14 eV on O1, in the growth that favours each. So those differences needn't be site preferences. The Cu prefers the site of Ru to that of Ba1 by 2.31 eV where the host is grown poorest in Ru, the site of Ru to that of Ba1 by 1.77 eV where it is poorest in Ba, and the site of Ru to that of O2 by 1.49 eV where it is poorest in O. At saturation the heat on Ru is 0.34 eV, with chemical potentials, counted from the elements at 0 K, of −0.68 eV for Cu and −1.38 eV for Ru, in equilibrium with solid Ba₃CuRu₂O₉ from the Materials Project. The higher the heat at saturation, the less dissolves.", "With the Cu on Ru, relaxing moves the nearest atoms: 6 O by between 0.10 Å inwards and 0.17 Å outwards. The Cu ends 0.10 Å off the site, and as nearest neighbours has 6 O at 1.95 to 2.23 Å. By the cell's stress and the host's bulk modulus, each atom of Cu would swell the crystal by 1.4 Å³, or 10% of a mean atom's volume. The Cu has a moment of 0.60 μB. A real solute's may fluctuate or be screened, which this calculation can't show, and its size and heat depend on it. The cell has a net moment of 0.34 μB, along the solute's.", "On Ba1 the Cu would change the volume by +5.6 Å³, ends 1.94 Å off the site, has next to no moment, and has 3 O at 1.87 Å. On Ba2 it would change the volume by −0.5 Å³, ends 1.40 Å off the site, has a moment of 0.43 μB, and has 4 O at 1.99 to 2.07 Å. On O2 it would change the volume by +1.5 Å³, ends 0.95 Å off the site, has next to no moment, and has 2 O at 2.15 Å. On O1 it would change the volume by +9.2 Å³, ends 1.01 Å off the site, has next to no moment, and has 2 O at 2.04 Å and 2 Ru at 2.31 to 2.35 Å.", "No site between the atoms was calculated. Each cell was relaxed again after the Cu had been pushed 0.3 Å off its place, so that no symmetry could hold it. That lowered the cell's energy by 0.07 eV for the lone Cu on Ru, 1.24 eV for the lone Cu on Ba1, 0.77 eV for the lone Cu on Ba2 and 0.63 eV for the lone Cu on O1, and the results above are for those forms. A lower form may still have been missed. Zero-point motion and the entropy of vibrations are left out.", "The remaining notes are on the crystal's structure and ground state.", "The Ru ions lie on a symmetry axis and, by a rough count from the net moment, may have their d level partly filled, and no run started from a Jahn–Teller distortion that alternates from ion to ion. So r²SCAN could have missed a gap that needs such a distortion, or an order of the orbitals or charges.", "The ground state leaves out spin–orbit coupling, which is strong on Ru, and can change or remove the moments, and with them the order and any gap."]}, "run_times": {"this_property": ["Choice of a supercell: 1 s on 16 vCPUs (AMD EPYC).", "r²SCAN single point (20 atoms, 648 k-points, spin-polarised): 86 s on 4 vCPUs (Intel Xeon 6975P-C).", "r²SCAN single point, 29 runs (spin-polarised): from 29 s (20 atoms, 648 k-points) to 11 min (60 atoms, 6×6×6 k-mesh) on 16 vCPUs (AMD EPYC), summing to 84 min.", "r²SCAN relaxation in a fixed cell, 20 runs (60 atoms, 3×3×3 k-mesh, spin-polarised): from 24 s (5 steps) to 6.0 min (14 steps) on 16 vCPUs (AMD EPYC), summing to 50 min.", "Together these used 36 vCPU-hours.", "Its runs, timed or not, include those on the perfect crystal, but not any shared ones behind its elements' energies and its competing phases."]}}